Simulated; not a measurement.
{"film": "amorphous Ga₂O₃", "defect": "one added H", "series": "Added H atoms in amorphous Ga₂O₃, from site to site", "method": "Plane-wave PAW DFT in our DFT code, at the one k-point (¼, ¼, ¼) and at the film's own fixed lattice. r²SCAN found the structures, with the middle of a smooth cutoff at 330 eV in the searches and then at 540 eV. HSE06, DD-PBE0 and HISS are single points at those structures, at 510 eV. DD-PBE0 has 1/ε∞ = 0.307 of exact exchange, by the film's calculated ε∞, and HISS is a double range-separated hybrid. An even number of electrons was relaxed without spin, and then tested for a lower magnetic state in r²SCAN, but in the hybrids only at saddles with a narrow gap. \"HSE06, relaxed\" is no single point, but has each structure converged again in HSE06. At each charge DFT relaxed starting structures about the site, and for a full shell that stayed there a learned potential proposed more. The lowest form at the site was taken, which needn't be the lowest in the cell. Where hops were searched, it then settled, step by step, into any lower minimum that it reaches with its electrons kept, either over less than 0.2 eV or, if that minimum is no hop away, by a way no higher than its lowest hop. Values are for the settled form unless they say otherwise. H was searched throughout one sphere, of radius 3.5 Å about an O, so its forms lie at different places. At +1 it's a hydroxyl. At −1 it was searched as H⁻ on metal, and separately as a hydroxyl beside two electrons that metals trap within 4.2 Å of the H, and a level takes the lower of those in each method unless it says otherwise. That second search mostly began by drawing two metals together as the O between them made way. It had no learned potential, hops or settling, so how fast its form arises is unknown, and charge 0 wasn't started from it. A formation energy has the Fermi level at the conduction edge, counts O from ½O₂ and H from ½H₂ at rest, and has Kumagai and Oba's correction for a charge's images. A level (q/q′) is the Fermi level at which those charges tie. Levels are counted from the same method's conduction edge in the perfect cell, with its atoms at rest, so a negative one is in the gap and a positive one in the band. That edge is at Γ, from a 2×2×2 mesh. Electrons that spread over more than a quarter of the atoms are the band's, and give no value. Atoms' shares and charges, lengths and harmonic wavenumbers are r²SCAN's. A free energy adds the ideal gas and three modes for each atom that comes or goes, and no other change in the film's vibrations or edges. To see whether the glass itself had relaxed, each full shell's form was undone, with any missing O put back in the best of up to 25 holes. A form one hop away wasn't, and may include such a gain. It's the end of one of the lowest few hops, and others may end lower. In, Ga and Zn count as bonded to O within 2.65, 2.35 and 2.5 Å, and to H within 2.45, 2.2 and 2.25. A bond to O is broken or made if it passes that by 0.15 Å on both sides. Coordinates are in Å from the O, the vacant site, the H or the middle of two H.", "film's_making": "The film is modelled by 8 cubic, periodic and stoichiometric cells of 180 atoms, with no surface and no hydrogen of their own. A learned potential cooled each from a melt, at 10 K/ps from 1,900 to 700 K, at no pressure. r²SCAN relaxed the cells to zero pressure, though a cube keeps a shear stress of about 1 GPa, and aged them: it put a vacancy (neutral, and +2) or a proton at each O, or a hydride beside each metal atom, relaxed, undid that and relaxed again, and kept any form that was over 0.04 eV lower with no O–O or metal–metal bond. A wider search can still find lower ones. A sputtered or ALD film isn't made so, and its structure may differ.", "known_errors": "At 34 sites r²SCAN's search was repeated with twice the effort and another seed. Of their 60 forms, 49 kept their energy within 0.05 eV. Seven came out lower, by up to 0.4 eV (about 30% of r²SCAN's gap), and four higher, by up to 0.75. Forms in five compositions were relaxed again in cells eight times as large, in r²SCAN at the lower cutoff and with no new search. Some bare vacancies then gave their electrons to the band, and fell by 0.4 to 1.5 eV (30% of r²SCAN's gap or more), so the small cell can hold forms that a film wouldn't. They were all three neutral ones whose filled level lay within 0.3 eV of the conduction edge, three of 13 from there to 0.7, and seven of nine at +1 within 0.6, but none of 13 deeper forms. With electrons kept at the defect, 39 levels moved by 0.05 eV (root mean square; 4% of that gap), and 81 formation energies by 0.06, but 20 others, in which more than five atoms move over 0.5 Å, by 0.18 (15%). At the same structures, 16 r²SCAN levels differed in VASP by 0.04 eV, and 40 formation energies by 0.07 (root mean squares; 3 and 5% of the gap). From each method's conduction edge, 29 levels lay on average 0.57 eV higher in r²SCAN than in the RPA with G₀W₀'s edge, and 0.40 higher in HSE06 (19 and 14% of G₀W₀'s gap). DD-PBE0's and HISS's differed from the RPA's by 2 and 5% of it (root mean squares), though their gaps are 17% wider. Those tests were made before the hydroxyl was searched at −1. With about twice the starts its energy stayed within 0.05 eV at 17 of 24 sites, fell at six, by up to 0.3 eV (about 25% of r²SCAN's gap), and rose at one, by 0.4. A site then also starts from the whole cell's other minima, which lowered about one in eight, by a median of 0.3 eV and up to 1.2. Others may be missed by as much. In cells eight times as large, 20 forms with two electrons trapped beside one H were relaxed again too. Five of the nine whose filled level lay over r²SCAN's conduction edge or within 0.3 eV of it gave them to the band, but none of 11 deeper ones. With their electrons kept, their levels moved by 0.05 eV (root mean square; 3% of r²SCAN's gap). With the hydroxyl, 13 r²SCAN levels differed in VASP by 0.02 eV (2% of the gap), and 11 lay on average 0.57 eV over the RPA's, HSE06's 0.36 over, DD-PBE0's 0.04 under and HISS's 0.06 over (19, 12, 1 and 2% of G₀W₀'s gap). The correction for images puts its whole charge at the H, which by a model of two point charges lowers its level by about 0.02 eV.", "lab_check": "We found no measured thermodynamic level or formation energy of this defect in an amorphous film, so those and their trends with composition are unchecked. r²SCAN and HSE06 make H a shallow donor in crystalline ZnO, In₂O₃ and β-Ga₂O₃, as H or muonium is observed to be, while DD-PBE0 and HISS put its (+1/−1) level 0.3 eV under β-Ga₂O₃'s conduction edge. In dense amorphous InGaZnO₄ each method makes the lowest H⁺ stabler than the lowest H⁻ up to the conduction edge, in all eight cells, and in HSE06 no neutral atom was stable at any of 58 sites, as measured carriers and muons imply. A hydroxyl beside two trapped electrons, which was searched after that check, is stabler than the cell's lowest H⁺ at the edge in one of them in DD-PBE0 and HISS, and in none in r²SCAN or HSE06. With no bar set, H⁻'s filled level there (at the 50 or so sites where it stood out from the valence band) was on average 27% shallower in HSE06 than a measured state that grows with H but may be OH's, and 3 to 6% deeper in HISS and DD-PBE0. Five of hydrogen's harmonic wavenumbers in crystalline ZnO and In₂O₃ were 5.3% from measured ones in r²SCAN (root mean square, with the stretches' anharmonicity taken out), which just misses our bar of 5%. HSE06's gap of amorphous InGaZnO₄ is 21% under measured ones, and DD-PBE0's and HISS's are 8 to 9% over.", "cell": {"atoms": "Ga72 O108", "side_Å": 12.95, "film's_density_g/cm³": 5.26}, "site": "cell 1, site 80, an O that was chosen at random, apart from its cell's others", "cell's_gap_eV": {"r²SCAN": 2.5, "HSE06": 3.66, "DD-PBE0": 4.97, "HISS": 4.72, "HSE06, relaxed": 3.69}, "calculated_static_permittivity_in_the_correction": 11.1, "charges": [{"charge": "+1", "starting_structures": "61, of which 16 went to another place or bonding", "hydrogen_is": "a hydroxyl", "hydrogen": [{"nearest_O_Å": 0.968, "next_O_Å": 2.42, "between_those_O_Å": 3.39, "nearest_O's_metals": "Ga at 1.92 Å (4 O), Ga at 1.93 Å (5 O)", "Bader_charge_e": 0.62}], "from_the_chosen_site_Å": 3.85, "film's_change": {"furthest_move": "O by 0.40 Å", "bonds_broken": "1 Ga–O"}, "atoms_within_3.5_Å_xyz": "H 0.00 0.00 0.00; O -0.46 0.70 -0.49; O 1.33 -1.72 1.07; Ga -0.68 2.34 0.48; O 0.67 1.91 1.67; Ga -1.35 0.59 -2.20; O 0.23 -2.20 -1.77; Ga 1.79 1.17 -2.00; O 2.68 1.22 -0.43; Ga 1.68 -2.42 -0.63; O 0.48 0.29 -3.01; O 2.51 -1.21 -1.80; Ga -1.55 -2.49 -1.61; O -1.39 -1.68 2.58; Ga 0.00 -2.77 1.97; Ga 2.33 -0.82 2.39; O -2.38 -0.97 -2.34", "H's_wavenumbers_cm⁻¹": [3701, 959, 505], "formation_energy_eV": {"r²SCAN": 0.14, "HSE06": 0.38, "DD-PBE0": 0.9, "HISS": 0.74, "HSE06, relaxed": 0.41}, "of_which_the_images'_correction_in_r²SCAN_eV": 0.14, "to_add_for_a_free_energy_eV": {"for its H, against 0.05 bar of H₂": {"100 °C": 0.43, "250 °C": 0.55}}}, {"charge": "0", "searched_without": "any start from the hydroxyl beside trapped electrons, which with one electron may be a form too, and the lowest", "starting_structures": "3, of which 3 gave electrons to the conduction band", "no_form": "r²SCAN found none here, and the hybrids weren't tried."}, {"charge": "−1", "searched_as": "H⁻ on metal", "starting_structures": "45, of which 10 went to another place or bonding", "hydrogen_is": "H on metal", "hydrogen": [{"nearest_O_Å": 2.458, "its_metals": "Ga at 1.58 Å (4 O)", "Bader_charge_e": -0.42}], "from_the_chosen_site_Å": 2.3, "film's_change": {"furthest_move": "O by 0.61 Å", "move_over_0.5_Å": "3 O", "bonds_broken": "2 Ga–O", "bonds_made": "3 Ga–O"}, "atoms_within_3.5_Å_xyz": "H 0.00 0.00 0.00; Ga -0.64 -0.94 -1.09; O 0.61 2.34 -0.46; Ga 0.80 -1.22 2.08; Ga 2.29 -1.07 -0.45; O 2.20 -0.23 1.32; O 0.98 -2.33 0.54; O 1.16 -1.16 -1.99; O -1.84 -1.82 0.15; O -1.61 0.49 -2.05; Ga -0.63 2.08 -1.82; O -0.65 -0.27 2.82; O 3.12 0.37 -1.45; O -1.02 -2.24 -2.46", "H's_wavenumbers_cm⁻¹": [1853, 818, 777], "highest_filled_Kohn–Sham_level_with_over_8%_on_H,_where_near_or_over_the_valence_edge_eV": {"r²SCAN": -1.89, "HSE06": -2.86, "DD-PBE0": -4.08, "HISS": -3.72, "HSE06, relaxed": -2.88}, "formation_energy_eV": {"r²SCAN": 0.74, "HSE06": 0.56, "DD-PBE0": 0.01, "HISS": 0.18, "HSE06, relaxed": 0.54}, "of_which_the_images'_correction_in_r²SCAN_eV": 0.13, "to_add_for_a_free_energy_eV": {"for its H, against 0.05 bar of H₂": {"100 °C": 0.33}}}, {"charge": "−1", "searched_as": "a hydroxyl beside two trapped electrons", "starting_structures": "88, of which 32 went to another place or bonding, 6 gave electrons to the conduction band and 1 trapped their charge elsewhere in the film", "hydrogen_is": "a hydroxyl", "hydrogen": [{"nearest_O_Å": 1.001, "next_O_Å": 1.58, "between_those_O_Å": 2.55, "nearest_O's_metals": "Ga at 1.97 Å (5 O), Ga at 2.14 Å (5 O), Ga at 2.16 Å (4 O)", "Bader_charge_e": 0.64}], "trapped_electrons": {"of_the_highest_filled_level": "Ga with 3 O has 25% (and gains 0.70 e), Ga with 4 O has 19% (and gains 0.50 e)", "closest_of_those_metals": "Ga–Ga at 2.49 Å, against 3.07 in the perfect film"}, "from_the_chosen_site_Å": 3.33, "film's_change": {"furthest_move": "O by 2.01 Å", "move_over_0.5_Å": "3 O", "bonds_broken": "2 Ga–O", "bonds_made": "3 Ga–O"}, "atoms_within_3.5_Å_xyz": "H 0.00 0.00 0.00; O -0.03 -1.00 0.04; O -0.04 1.48 -0.53; Ga -1.24 -1.85 -1.26; Ga -1.21 1.24 -1.97; Ga 0.46 -1.91 1.94; Ga 1.62 -2.10 -0.77; Ga 1.75 1.63 -1.64; Ga -0.48 2.88 0.61; O -2.17 -0.38 -2.05; O 2.50 -0.64 -1.57; O 0.46 -2.07 -2.24; O 0.61 0.85 -2.96; O -1.22 -1.13 2.74; O 0.78 2.50 1.91; O 2.81 1.79 -0.18; O 0.74 -3.22 0.49; O -2.32 -2.57 0.11; Ga 2.32 -0.39 2.56", "H's_wavenumbers_cm⁻¹": [2983, 1174, 991], "trapped_electrons'_Kohn–Sham_level_eV": {"r²SCAN": -1.36, "HSE06": -2.1, "DD-PBE0": -3.24, "HISS": -2.76, "HSE06, relaxed": -2.13}, "formation_energy_eV": {"r²SCAN": 1.21, "HSE06": 0.95, "DD-PBE0": 0.45, "HISS": 0.7, "HSE06, relaxed": 0.93}, "of_which_the_images'_correction_in_r²SCAN_eV": 0.1, "to_add_for_a_free_energy_eV": {"for its H, against 0.05 bar of H₂": {"100 °C": 0.44}}, "relaxed_at_+1,_in_r²SCAN_at_the_lower_cutoff": {"over_the_form_given_at_+1_eV": 0.65, "film's_furthest_atom_from_its_first_place_Å": 0.63}}], "level_(+1/−1)_from_the_conduction_edge_eV": {"r²SCAN": 0.3, "HSE06": 0.09, "DD-PBE0": -0.45, "HISS": -0.28, "HSE06, relaxed": 0.07}, "that_level_with_each_form_at_−1_eV": {"searched as H⁻ on metal": {"r²SCAN": 0.3, "HSE06": 0.09, "DD-PBE0": -0.45, "HISS": -0.28, "HSE06, relaxed": 0.07}, "searched as a hydroxyl beside two trapped electrons": {"r²SCAN": 0.53, "HSE06": 0.29, "DD-PBE0": -0.23, "HISS": -0.02, "HSE06, relaxed": 0.26}}, "stable_charge_at_the_conduction_edge,_before_any_hop": {"r²SCAN": "+1", "HSE06": "+1", "DD-PBE0": "−1", "HISS": "−1", "HSE06, relaxed": "+1"}, "those_methods_agree_on_it": false, "notes": ["At charge +1, it settled outside the places or the bonding that were searched, and the values are for where it went.", "In the first form at −1, the film doesn't go back once the defect is undone, but in r²SCAN stays 0.07 eV over where it began."], "note_on_the_runs": "A run of rough relaxations has up to four, with the time of all and the steps of the longest.", "run_times": ["rough r²SCAN relaxations of a search, in our DFT code, 35 runs (180 to 181 atoms): 47 to 570 s each on 8 vCPUs (AMD EPYC).", "relaxations with a learned potential, and not DFT, 2 runs (181 atoms): 7 s each on one shared H100.", "r²SCAN relaxation and single point, in our DFT code, 4 runs (180 to 181 atoms): 248 to 609 s each on 8 vCPUs (AMD EPYC, Intel Xeon).", "single points in HSE06, DD-PBE0, HISS, with the search for lower states, in our DFT code, 3 runs (180 to 181 atoms): 35 to 41 s each on one H200.", "HSE06 relaxation and single point, in our DFT code, 3 runs (180 to 181 atoms): 19 to 28 s each on one H200.", "r²SCAN force constants by finite differences, in our DFT code, 3 runs (181 atoms): 270 to 586 s each on 8 vCPUs (AMD EPYC, Intel Xeon).", "the molecule H₂ in each method, in our DFT code (2 atoms): 47 s on one H200.", "rough r²SCAN relaxations of a search, in our DFT code, 24 runs (180 to 181 atoms): 270 to 5,427 s each on 4 vCPUs (AMD EPYC, Intel Xeon).", "single points in HSE06, DD-PBE0, HISS, with the search for lower states, in our DFT code (181 atoms): 76 s on one H100.", "HSE06 relaxation and single point, in our DFT code (181 atoms): 29 s on one H100.", "rough r²SCAN relaxations of a search, in our DFT code (180 atoms): 8 s on one H200.", "r²SCAN relaxation and single point, in our DFT code (180 atoms): 22 s on one H200.", "single points in r²SCAN, HSE06, DD-PBE0, HISS, with the search for lower states, in our DFT code (180 atoms): 126 s on one H200.", "single points in HSE06, with the search for lower states, in our DFT code (180 atoms): 99 s on one H200."]}